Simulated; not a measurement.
{"material": "amorphous Si₅₆B₂₂P₂₂ oxide", "family": "silicate glasses and oxynitrides", "design": {"base": "Si", "second": "B", "second_percent": 22, "third": "P", "third_percent": 22, "fourth": null, "fourth_percent": 0, "nitrogen": 0}, "nominal_atomic_percent": {"B": 7.33, "O": 66.67, "P": 7.33, "Si": 18.67}, "method": "One cell of this glass, which learned potentials quenched from the melt and DFT then relaxed. One cell's values scatter about the glass's. Springs kept the hot anions from pairing. So fast a quench leaves more disorder than a real glass has, and the composition may really crystallise or unmix. VASP then calculated the cells in r²SCAN+rVV10 at one k-point, without spin. A cell counts as relaxed if no force is over 0.15 eV/Å. A learned potential proposes how the ions follow a strain or a field, and directions in which it slides are pinned. That can leave one cell's modulus a fifth too high. The moduli are Voigt's averages, an upper bound. Neighbours are counted within 1.32 times the cation's usual distance to its three nearest anions, and their means are over the cations. The mean bond length averages each kind of bond's median. The formation energy is from the elements' crystals and molecules, whose runs had their own cutoff and k-meshes, with no correction. The electrons' responses are plain r²SCAN's. The spectrum is of independent electrons on a finer mesh, with the empty bands raised by HSE06's shift. Tauc's line is fitted where α is 30,000 to 200,000 per cm, and no gap is given where it ends well below the cells' lowest transitions. The index is at 633 nm, from ε∞ in a finite field, with that spectrum's dispersion.", "check_against_measurements": {"summary": "Against measurements on dense films and bulk glasses of oxides and oxynitrides, this method's mean error, and its root-mean-square error in a change, were: density 1% low and 5% (45 cases); Young's modulus 18% low and 21% (29 cases); index 1% high and 3% (34 cases); dielectric constant κ 3% low and 37% (76 cases); Tauc gap 13% low and 23% (31 cases, and 1 with no value). Over amorphous materials of all sorts, they were 1% high and 2% for 50 bond lengths, and 1% high and 13% for 53 coordination numbers. No formation energy or thermal conductivity was compared.", "properties": {"density": {"bar": "met", "least_change_taken_as_resolved": "12%"}, "Young's modulus": {"bar": "missed, with an error in a change of 21% (23% among films), against a bar of 11% and 64% for predicting no change", "least_change_taken_as_resolved": "26%"}, "refractive index": {"bar": "missed, with an error in a change of 4.1% among films, against a bar of 3.5% and 19% for predicting no change", "least_change_taken_as_resolved": "7%"}, "dielectric constant κ": {"bar": "missed, with an error in a change of 37% (45% among films), against a bar of 15% and 90% for predicting no change", "least_change_taken_as_resolved": "57%"}, "Tauc gap": {"bar": "missed, with an error in a change of 23%, against a bar of 9% and 39% for predicting no change", "least_change_taken_as_resolved": "26%"}, "mean bond length": {"bar": "missed, with an error in a change of 2.7% among films, against a bar of 2% and 22% for predicting no change", "least_change_taken_as_resolved": "4%"}, "mean coordination number": {"bar": "missed, with an error in a change of 13% (15% among films), against a bar of 10% and 69% for predicting no change", "least_change_taken_as_resolved": "17%"}}}, "atoms_in_the_cell": {"B": 7, "O": 64, "P": 7, "Si": 18}, "density_g_per_cm3": 2.315, "youngs_modulus_gpa": 59.962, "mean_coordination": 3.812, "mean_bond_length_angstrom": 1.559, "formation_energy_ev_per_atom": -2.686, "static_dielectric_constant": 4.125, "refractive_index": 1.496, "tauc_gap_ev": 7.776, "bulk_modulus_gpa": 37.993, "shear_modulus_gpa": 24.238, "electronic_dielectric_constant": 2.215, "hse06_gap_between_levels_at_gamma_ev": 6.735, "failures": [], "structure_from_the_learned_potential": {"cubic_cell_side_angstrom": 10.93, "positions_angstrom": {"B": [[1.792, 1.731, 9.862], [1.119, 5.394, 9.86], [0.46, 4.166, 2.811], [5.361, 10.043, 1.548], [9.397, 5.344, 2.845], [0.212, 3.957, 5.446], [5.494, 7.591, 8.497]], "O": [[7.033, 9.627, 10.251], [5.914, 9.217, 2.494], [6.749, 0.673, 3.887], [3.063, 2.178, 9.847], [6.759, 7.906, 7.774], [6.571, 5.813, 5.611], [9.353, 3.659, 8.807], [5.151, 2.563, 8.338], [4.63, 6.882, 7.57], [5.578, 1.17, 6.143], [4.997, 0.345, 9.57], [6.745, 7.177, 3.662], [3.902, 3.216, 1.834], [5.111, 5.182, 3.597], [1.339, 3.456, 2.066], [0.47, 7.267, 4.942], [7.341, 3.379, 5.321], [2.107, 9.007, 4.086], [6.577, 9.681, 5.687], [0.266, 7.453, 7.351], [9.239, 0.093, 10.188], [5.512, 2.624, 10.823], [10.82, 8.642, 3.067], [1.991, 5.987, 9.252], [9.022, 2.226, 3.755], [4.86, 8.836, 8.842], [2.44, 6.615, 6.282], [8.466, 8.823, 2.354], [9.394, 8.651, 9.069], [4.638, 7.281, 4.976], [7.196, 4.493, 7.602], [2.773, 2.355, 4.054], [8.864, 8.392, 6.507], [1.951, 0.286, 5.45], [7.004, 7.13, 1.011], [0.16, 4.706, 10.433], [9.761, 2.477, 0.196], [4.337, 10.515, 4.479], [3.316, 9.049, 6.373], [1.477, 0.521, 10.459], [10.798, 0.41, 1.422], [0.516, 5.124, 6.405], [5.564, 0.455, 1.624], [7.728, 5.22, 10.158], [8.462, 4.732, 3.652], [8.166, 0.823, 1.562], [5.646, 4.996, 0.822], [4.736, 9.466, 0.5], [5.714, 6.749, 9.654], [9.123, 6.188, 8.092], [10.311, 4.677, 2.13], [1.747, 9.613, 1.276], [0.782, 2.454, 9.298], [2.288, 1.075, 1.82], [9.318, 6.694, 2.876], [6.489, 2.807, 2.26], [0.799, 2.73, 5.842], [7.838, 10.361, 7.91], [0.581, 4.396, 4.14], [5.179, 3.846, 6.22], [9.673, 3.854, 5.642], [1.745, 6.826, 2.779], [10.18, 7.804, 0.695], [3.182, 2.221, 6.64]], "P": [[1.178, 7.876, 3.599], [6.59, 4.401, 6.218], [0.921, 6.564, 6.27], [9.763, 7.976, 2.069], [1.368, 0.061, 1.037], [8.737, 3.436, 4.508], [5.66, 6.309, 4.328]], "Si": [[4.748, 2.348, 6.825], [4.656, 1.887, 9.71], [6.821, 1.219, 2.366], [2.939, 9.991, 5.106], [7.426, 9.099, 6.935], [6.471, 6.047, 10.834], [8.384, 9.912, 9.389], [9.458, 0.942, 0.623], [10.463, 3.273, 9.922], [5.383, 3.473, 1.26], [2.606, 2.548, 2.466], [7.0, 8.062, 2.304], [8.369, 4.933, 8.719], [5.404, 9.777, 9.985], [5.822, 0.022, 5.02], [3.809, 7.508, 6.401], [9.593, 7.693, 7.786], [2.108, 1.916, 5.466]]}}, "structure_relaxed_by_dft": {"cubic_cell_side_angstrom": 10.933, "positions_angstrom": {"B": [[1.823, 1.739, 9.882], [0.995, 5.6, 9.973], [0.465, 4.159, 2.793], [5.357, 10.06, 1.546], [9.394, 5.336, 2.831], [0.207, 3.958, 5.431], [5.486, 7.565, 8.507]], "O": [[7.049, 9.576, 10.277], [5.909, 9.21, 2.475], [6.763, 0.644, 3.901], [3.113, 2.124, 9.882], [6.747, 7.866, 7.771], [6.578, 5.818, 5.615], [9.379, 3.656, 8.806], [5.162, 2.575, 8.346], [4.601, 6.86, 7.588], [5.57, 1.184, 6.138], [5.092, 0.345, 9.546], [6.738, 7.179, 3.663], [3.923, 3.186, 1.839], [5.122, 5.175, 3.614], [1.353, 3.448, 2.057], [0.495, 7.239, 4.886], [7.334, 3.396, 5.317], [2.102, 9.005, 4.069], [6.546, 9.675, 5.714], [0.263, 7.475, 7.285], [9.24, 0.074, 10.202], [5.556, 2.614, 10.84], [10.824, 8.636, 3.045], [1.781, 6.354, 9.431], [8.989, 2.223, 3.755], [4.87, 8.827, 8.848], [2.432, 6.607, 6.271], [8.467, 8.814, 2.357], [9.414, 8.643, 9.054], [4.642, 7.271, 4.987], [7.223, 4.495, 7.591], [2.777, 2.341, 4.056], [8.841, 8.375, 6.497], [1.946, 0.279, 5.456], [7.018, 7.119, 1.013], [0.131, 4.741, 10.458], [9.804, 2.464, 0.179], [4.331, 10.518, 4.477], [3.306, 9.04, 6.364], [1.447, 0.543, 10.477], [10.803, 0.393, 1.433], [0.504, 5.134, 6.382], [5.582, 0.465, 1.642], [7.742, 5.226, 10.148], [8.457, 4.73, 3.644], [8.183, 0.833, 1.566], [5.671, 4.982, 0.836], [4.719, 9.509, 0.489], [5.699, 6.731, 9.672], [9.158, 6.179, 8.079], [10.309, 4.659, 2.121], [1.746, 9.611, 1.26], [0.845, 2.514, 9.32], [2.28, 1.062, 1.825], [9.334, 6.688, 2.868], [6.506, 2.806, 2.29], [0.794, 2.729, 5.833], [7.817, 10.333, 7.934], [0.577, 4.392, 4.124], [5.183, 3.859, 6.235], [9.668, 3.85, 5.626], [1.751, 6.843, 2.717], [10.159, 7.803, 0.684], [3.178, 2.223, 6.646]], "P": [[1.188, 7.879, 3.554], [6.594, 4.41, 6.223], [0.918, 6.565, 6.23], [9.758, 7.969, 2.062], [1.366, 0.054, 1.036], [8.722, 3.437, 4.504], [5.666, 6.309, 4.336]], "Si": [[4.745, 2.36, 6.835], [4.709, 1.875, 9.721], [6.848, 1.217, 2.39], [2.932, 9.986, 5.098], [7.407, 9.076, 6.948], [6.48, 6.035, 10.842], [8.393, 9.886, 9.405], [9.473, 0.937, 0.622], [10.497, 3.297, 9.924], [5.406, 3.462, 1.277], [2.616, 2.533, 2.465], [6.995, 8.058, 2.299], [8.392, 4.932, 8.713], [5.425, 9.769, 9.986], [5.815, 0.017, 5.032], [3.801, 7.498, 6.409], [9.607, 7.69, 7.764], [2.107, 1.911, 5.469]]}}, "run_times": ["melt and quench on the learned potential PET-MAD-S 1.6 (with VASP's single points, to correct its pressure), 6 runs (96 to 102 atoms): 4,456 to 8,124 s each on 4 vCPUs (AMD EPYC, Intel Xeon).", "r²SCAN+rVV10 relaxation in VASP, 6 runs (96 to 102 atoms): 275 to 678 s each on 16 vCPUs (AMD EPYC, Intel Xeon).", "r²SCAN response to a field in VASP, 4 runs (96 to 102 atoms): 1,501 to 2,157 s each on 16 vCPUs (AMD EPYC).", "r²SCAN response to a field in VASP (again, by damped steps, as the Born charges had missed their sum rule), 2 runs (99 atoms): 1,676 to 3,863 s each on 16 vCPUs (AMD EPYC).", "r²SCAN+rVV10 force constants in VASP, 4 runs (96 to 102 atoms): 467 to 969 s each on 16 vCPUs (AMD EPYC).", "r²SCAN+rVV10 elastic constants in VASP, 6 runs (96 to 102 atoms): 670 to 2,261 s each on 16 vCPUs (AMD EPYC, Intel Xeon).", "HSE06 levels in VASP, 4 runs (96 to 102 atoms): 111 to 194 s each on 16 vCPUs (AMD EPYC, Intel Xeon).", "r²SCAN optical spectrum in VASP, 4 runs (96 to 102 atoms): 578 to 801 s each on 16 vCPUs (AMD EPYC, Intel Xeon)."]}